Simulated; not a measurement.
{"formula": "AlSb", "space_group": "F-43m", "property": "a dopant's or impurity's charge states, levels and formation energy", "of": {"defect": "Ru on Al's site"}, "series": ["Guests on Al's site in AlSb (F-43m)", "Ru on Al's site in different crystals"], "results": {"r²SCAN+rVV10": {"method": {"name": "r²SCAN+rVV10 supercell at one k-point, searched from several starting structures in PBEsol, corrected for its size, and set against HSE06's band edges, with the energies of the states that are stable or nearly so from a larger supercell of 128 atoms at four k-points", "program": "VASP 6.6.1 for the supercells and the alignment of the band edges, and our DFT code for the host's permittivities, gap in HSE06 and competing phases, with our own scripts for the search, the relaxations and the size correction", "known_error": "As it's run here, against 33 measured levels of 4d and 5d metals on a site (21 in Si or Ge), this method was 0.18 eV off on average, or 14% of the gap (35% at worst), and mostly too high, where guessing mid-gap is 26% off. Any that it didn't find in the gap (5) count as at its edge. That passed our mark. The tests of the method as it's run here weren't blind: the calculation, and our rules for which values count, were refined after results on those cases had been seen, though nothing was fitted to them. Formation energies were checked only for 8 interstitial 3d metals in Si, and were 0.43 eV (16%) from measured ones on average, and mostly too low.", "formation_energies": "They are VASP's, all raised by 0.06 eV, which is our DFT code's difference from it on single points at a charge of 0, each with its own elements. That is because VASP's PAW files here are lighter."}, "values": {"host_band_gap_in_HSE06_eV": 1.76, "stable_charges": [1, 0, -1, -2], "transition_levels": [{"charges": "+1/0", "above_valence_band_eV": 0.69, "below_conduction_band_eV": 1.06}, {"charges": "0/-1", "above_valence_band_eV": 1.11, "below_conduction_band_eV": 0.64}, {"charges": "-1/-2", "above_valence_band_eV": 1.5, "below_conduction_band_eV": 0.26}], "formation_energy_with_fermi_level_at_valence_band_top_eV": {"+1": 2.77, "0": 3.46, "-1": 4.58, "-2": 6.08, "-3": 8.37}, "formation_energy_with_fermi_level_in_mid_gap_eV": 3.46, "growth_for_these_energies": {"favours_the_defect": "most", "chemical_potentials_from_elements_at_0_K_eV": {"Ru": -1.3, "Al": -0.48}, "in_equilibrium_with": ["elemental Sb", "solid RuAl₂ from the Materials Project"]}, "unpaired_electrons": {"+1": 0, "0": 1, "-1": 2, "-2": null}, "capture_of_a_carrier": {"check_of_the_relaxation_energy": {"method": "r²SCAN+rVV10 in VASP, on its own structures, corrected for each cell's size", "in_the_first_supercell_at_one_k_point_eV": 0.18, "in_128_atoms_with_four_k_points_eV": 0.07, "note": "If the defect's level is nearly degenerate, those four can hide a real Jahn–Teller distortion, and that cell's value may itself be too low."}, "doubt": "In r²SCAN+rVV10 a larger supercell with four k-points makes the relaxation energy 61% lower. If the defect's level is nearly degenerate, those four can hide a real Jahn–Teller distortion, and that cell's value may itself be too low. Neither cell's value is known to be right. This capture's own is the first cell's, so it and the distance, Huang–Rhys factor, barrier and emission that go with it can't be trusted. The zero-phonon line doesn't depend on it.", "charge_before": 1, "captures": "electron", "zero_phonon_line_eV": 1.06, "relaxation_energy_eV": 0.18, "mean_phonon_energy_meV": 25, "huang_rhys_factor": null, "classical_barrier_to_nonradiative_capture_eV": null, "emission_peak_if_radiative_eV": null, "emission_width_at_300_K_eV": null}}, "bader_charges": {"method": "Bader's partition of r²SCAN+rVV10's density in our DFT code, on VASP's structures and spins, in units of e. They are usually much smaller than formal charges.", "by_the_cell's_charge": {"+1": {"guest": -0.2, "atom_that_it_replaces": 1.84, "nearest_neighbours": [{"element": "Sb", "count": 4, "mean_charge": -1.16, "in_the_perfect_crystal": -1.84}]}, "0": {"guest": -0.21, "atom_that_it_replaces": 1.84, "nearest_neighbours": [{"element": "Sb", "count": 4, "mean_charge": -1.26, "in_the_perfect_crystal": -1.84}]}, "−1": {"guest": -0.23, "atom_that_it_replaces": 1.84, "nearest_neighbours": [{"element": "Sb", "count": 4, "mean_charge": -1.39, "in_the_perfect_crystal": -1.84}]}, "−2": {"guest": -0.24, "atom_that_it_replaces": 1.84, "nearest_neighbours": [{"element": "Sb", "count": 4, "mean_charge": -1.5, "in_the_perfect_crystal": -1.84}]}}}, "second_code": {"method": "Our DFT code repeated the stable states in r²SCAN+rVV10 as single points on VASP's structures and spins, with its own PAW files and its own energies of the elements. It then searched each for a lower electronic state, with the spin free and the atoms held. The structures, the band edges, any change in a larger supercell and any hydrogen-like estimate are taken from the first calculation, so those aren't checked.", "levels_above_valence_band": {"(+1/0)": {"VASP_eV": 0.69, "dft_eV": 0.69, "difference_as_percent_of_the_gap": -0.3}, "(0/−1)": {"VASP_eV": 1.11, "dft_eV": 1.11, "difference_as_percent_of_the_gap": -0.2}, "(−1/−2)": {"VASP_eV": 1.5, "dft_eV": 1.49, "difference_as_percent_of_the_gap": -0.3}}, "formation_energy_from_the_elements_in_mid_gap": {"VASP_eV": 2.58, "dft_eV": 2.64, "difference_as_percent": 2.4}, "search_by_charge": {"+1": "It found no state more than 0.05 eV lower.", "0": "It found no state more than 0.05 eV lower.", "−1": "It found no state more than 0.05 eV lower.", "−2": "It found no state more than 0.05 eV lower."}}, "g0w0": {"method": "Our DFT code ran G₀W₀ from r²SCAN, without spin–orbit coupling, on the host's own cell, with a k-mesh of 4×4×4, and on the defect's closed shells, with the supercell's 54 sites and one k-point. A closed shell's quasiparticle gives the level with the atoms held, and our own code corrects that for the cell's size, taking its charge as a point. VASP's energy of the relaxation that follows is added where an electron leaves, and subtracted where one arrives. A level that takes several electrons at once is the mean of its steps. These levels weren't converged in the cell's size or checked against measurements, and a d or f level can depend strongly on the functional from which G₀W₀ starts.", "host's_gap_eV": 1.95, "levels": {"(+1/0)": {"r²SCAN+rVV10's_level_as_percent_of_HSE06's_gap": 39, "G₀W₀'s_level_above_its_valence_band_eV": 0.78, "as_percent_of_its_gap": 40, "steps": [{"from_charge": 1, "to_charge": 0, "G₀W₀'s_level_with_the_atoms_held_eV": 0.77, "r²SCAN+rVV10's_relaxation_energy_eV": 0.18, "change_in_a_larger_supercell_eV": 0.2}]}}}}, "HSE06": {"method": {"name": "HSE06 supercell at one k-point, with the atoms relaxed from where r²SCAN+rVV10 left them after a search in PBEsol, and corrected for its size, with r²SCAN+rVV10's changes of energy in a larger supercell of 128 atoms at four k-points", "program": "Our DFT code, after the semilocal runs in VASP 6.6.1, with our own scripts for the search, the relaxations and the size correction", "known_error": "As it's run here, against 33 measured levels of 4d and 5d metals on a site (21 in Si or Ge), this method was 0.12 eV off on average, or 10% of the gap (32% at worst), and mostly too high, where guessing mid-gap is 26% off. Any that it didn't find in the gap (6) count as at its edge. That passed our mark. The tests of the method as it's run here weren't blind: the calculation, and our rules for which values count, were refined after results on those cases had been seen, though nothing was fitted to them."}, "values": {"host_band_gap_eV": 1.76, "stable_charges": [1, 0, -1, -2], "transition_levels": [{"charges": "+1/0", "above_valence_band_eV": 0.51, "below_conduction_band_eV": 1.24}, {"charges": "0/-1", "above_valence_band_eV": 0.92, "below_conduction_band_eV": 0.83}, {"charges": "-1/-2", "above_valence_band_eV": 1.33, "below_conduction_band_eV": 0.43}], "capture_of_a_carrier": {"check_of_the_relaxation_energy": {"method": "r²SCAN+rVV10 in VASP, on its own structures, corrected for each cell's size", "in_the_first_supercell_at_one_k_point_eV": 0.16, "in_128_atoms_with_four_k_points_eV": 0.09, "note": "If the defect's level is nearly degenerate, those four can hide a real Jahn–Teller distortion, and that cell's value may itself be too low."}, "doubt": "In r²SCAN+rVV10 a larger supercell with four k-points makes the relaxation energy 44% lower. If the defect's level is nearly degenerate, those four can hide a real Jahn–Teller distortion, and that cell's value may itself be too low. Neither cell's value is known to be right. This capture's own is the first cell's, so it and the distance, Huang–Rhys factor, barrier and emission that go with it can't be trusted. The zero-phonon line doesn't depend on it.", "charge_before": -1, "captures": "hole", "zero_phonon_line_eV": 0.92, "relaxation_energy_eV": 0.18, "mean_phonon_energy_meV": 27, "huang_rhys_factor": null, "classical_barrier_to_nonradiative_capture_eV": null, "emission_peak_if_radiative_eV": null, "emission_width_at_300_K_eV": null}}}, "DD-RSH-CAM": {"method": {"name": "DD-RSH-CAM supercell at one k-point, with the atoms relaxed from where r²SCAN+rVV10 left them after a search in PBEsol, and corrected for its size, with r²SCAN+rVV10's changes of energy in a larger supercell of 128 atoms at four k-points", "program": "Our DFT code, after the semilocal runs in VASP 6.6.1, with our own scripts for the search, the relaxations and the size correction", "known_error": "As it's run here, against 31 measured levels of 4d and 5d metals on a site (21 in Si or Ge), this method was 0.17 eV off on average, or 13% of the gap (32% at worst), and mostly too high, where guessing mid-gap is 25% off. Any that it didn't find in the gap (6) count as at its edge. That passed our mark. It gave no value for 2 more. The tests of the method as it's run here weren't blind: the calculation, and our rules for which values count, were refined after results on those cases had been seen, though nothing was fitted to them."}, "values": {"host_band_gap_eV": 1.79, "stable_charges": [1, 0, -1, -2], "transition_levels": [{"charges": "+1/0", "above_valence_band_eV": 0.46, "below_conduction_band_eV": 1.33}, {"charges": "0/-1", "above_valence_band_eV": 0.83, "below_conduction_band_eV": 0.96}, {"charges": "-1/-2", "above_valence_band_eV": 1.24, "below_conduction_band_eV": 0.55}], "capture_of_a_carrier": {"check_of_the_relaxation_energy": {"method": "r²SCAN+rVV10 in VASP, on its own structures, corrected for each cell's size", "in_the_first_supercell_at_one_k_point_eV": 0.16, "in_128_atoms_with_four_k_points_eV": 0.11}, "charge_before": 0, "captures": "electron", "zero_phonon_line_eV": 0.96, "relaxation_energy_eV": 0.18, "mean_phonon_energy_meV": 25, "huang_rhys_factor": 7.3, "classical_barrier_to_nonradiative_capture_eV": 0.82, "emission_peak_if_radiative_eV": 0.78, "emission_width_at_300_K_eV": 0.24}}}}, "agreement": "The functionals r²SCAN+rVV10, HSE06 and DD-RSH-CAM agree that this defect can turn positive (a donor level) or negative (an acceptor level), and that it is stable at a charge of +1, 0, −1 and −2. A level counts here however deep it is, and needn't dope the crystal. Of the levels that can be compared, (0/−1) differs most: r²SCAN+rVV10, HSE06 and DD-RSH-CAM put it 63%, 52% and 46% of the way up their gaps, and differ by 17% of the gap. These results aren't independent: the hybrids start from r²SCAN+rVV10's structures and spins, or from each other's, and try no other charge, and r²SCAN+rVV10 takes HSE06's band edges.", "formation_energy_from_the_elements_in_mid_gap": {"about": "The guest comes from its element at 0 K, and any atom that it replaces returns to its own, so no compound limits their chemical potentials. The Fermi level is in the middle of HSE06's gap, and each method has its own lowest charge there. The elements have r²SCAN's structures and magnetic orders in each method, but for weak moments and moves worth under 0.05 eV, and any change that r²SCAN found in a larger supercell is added in each. Unless it's noted otherwise, the r²SCAN and rev-vdW-DF2 values are VASP's, shifted by our DFT code's difference from it on single points in r²SCAN. The HSE06 value comes from the same code and supercells as its levels, with no dispersion forces. The rev-vdW-DF2 value comes from single points in VASP on r²SCAN's structures and spins, at each charge within 0.5 eV of the lowest in r²SCAN. HSE06's and rev-vdW-DF2's formation energies haven't been checked against measurements. HSE06's value rests on elemental Ru, and a hybrid is poorly suited to a metal with partly filled d bands.", "r²SCAN+rVV10": {"program": "VASP, shifted towards our DFT code", "charge": 0, "energy_eV": 2.64}, "HSE06": {"program": "our DFT code", "charge": 0, "energy_eV": 2.38, "by_charge_with_fermi_level_at_valence_band_top_eV": {"+1": 1.87, "0": 2.38, "−1": 3.31, "−2": 4.63}}, "rev-vdW-DF2": {"program": "VASP, shifted towards our DFT code", "charge": 0, "energy_eV": 2.66}, "agreement": {"on_the_sign": "they agree", "spread_eV": 0.28, "spread_as_percent_of_the_mean_size": 11}}, "explaining_quantities": {"about": "These are for the first supercell, and the charges that came out stable, except those whose energy is only an estimate. Each functional relaxes from the last one's structure, and stops once it's predicted to gain under 8 meV more (16 in r²SCAN, after its first step), so distances may be a few hundredths of an Å off its own minimum, or still the last one's. One k-point can split bonds that should be equal, by as much as 6% for a soft centre in a narrow gap, and so a splitting of that size doesn't show a real distortion. A guest's move off its site may be false too. Orbitals are Kohn–Sham ones at the supercell's one k-point, which misses the band edges, and count from that functional's own valence-band top with no correction for the cell's charge, so they aren't transition levels. The nearest atoms needn't all be bonded.", "host_band_edges_on_r²SCAN+rVV10's_structure_with_the_mean_potentials_aligned": {"r²SCAN+rVV10": {"valence_band_top_eV": 0.0, "conduction_band_bottom_eV": 1.42}, "HSE06": {"valence_band_top_eV": -0.26, "conduction_band_bottom_eV": 1.49}}, "host_static_permittivity_in_r²SCAN_principal_values": [11.5, 11.5, 11.5], "r²SCAN+rVV10": {"moments_and_shares": "within VASP's atomic spheres", "nearest_atoms_of_the_replaced_atom_Å": {"Sb": [2.67, 2.67, 2.67, 2.67]}, "by_charge": {"+1": {"nearest_atoms_Å": {"Sb": [2.57, 2.57, 2.58, 2.58]}, "guest_off_its_site_Å": 0.08, "largest_move_of_a_host_atom_Å": 0.15, "the_cell's_moment_μB": 0, "highest_filled_orbital": {"eV": -0.25, "percent_on_the_guest": 10}, "lowest_empty_orbital": {"eV": 0.53, "percent_on_the_guest": 63}}, "0": {"nearest_atoms_Å": {"Sb": [2.58, 2.58, 2.58, 2.59]}, "guest_off_its_site_Å": 0.06, "largest_move_of_a_host_atom_Å": 0.14, "the_cell's_moment_μB": 1, "moment_on_the_guest_μB": 0.62, "highest_filled_orbital": {"eV": 0.2, "percent_on_the_guest": 56}, "lowest_empty_orbital": {"eV": 0.87, "percent_on_the_guest": 58}}, "-1": {"nearest_atoms_Å": {"Sb": [2.56, 2.56, 2.6, 2.61]}, "guest_off_its_site_Å": 0.03, "largest_move_of_a_host_atom_Å": 0.15, "the_cell's_moment_μB": 2, "moment_on_the_guest_μB": 1.23, "highest_filled_orbital": {"eV": 0.64, "percent_on_the_guest": 56}, "lowest_empty_orbital": {"eV": 1.15, "percent_on_the_guest": 56}}, "-2": {"is_settled": false, "nearest_atoms_Å": {"Sb": [2.59, 2.59, 2.59, 2.59]}, "guest_off_its_site_Å": 0.02, "largest_move_of_a_host_atom_Å": 0.09, "the_cell's_moment_μB": 3, "moment_on_the_guest_μB": 1.74, "highest_filled_orbital": {"eV": 1.05, "percent_on_the_guest": 53}, "lowest_empty_orbital": {"eV": 1.64, "percent_on_the_guest": 64}}}}, "HSE06": {"moments_and_shares": "Hirshfeld's and Voronoi's, in our DFT code", "nearest_atoms_of_the_replaced_atom_Å": {"Sb": [2.67, 2.67, 2.67, 2.67]}, "by_charge": {"+1": {"no_atom_moved_in_this_functional": true, "nearest_atoms_Å": {"Sb": [2.57, 2.57, 2.58, 2.58]}, "guest_off_its_site_Å": 0.08, "largest_move_of_a_host_atom_Å": 0.15, "the_cell's_moment_μB": 0, "highest_filled_orbital": {"eV": -0.3, "percent_on_the_guest": 3}, "lowest_empty_orbital": {"eV": 0.91, "percent_on_the_guest": 38}}, "0": {"no_atom_moved_in_this_functional": true, "nearest_atoms_Å": {"Sb": [2.58, 2.58, 2.58, 2.59]}, "guest_off_its_site_Å": 0.06, "largest_move_of_a_host_atom_Å": 0.14, "the_cell's_moment_μB": 1, "moment_on_the_guest_μB": 0.7, "highest_filled_orbital": {"eV": 0.06, "percent_on_the_guest": 28}, "lowest_empty_orbital": {"eV": 1.21, "percent_on_the_guest": 36}}, "-1": {"nearest_atoms_Å": {"Sb": [2.57, 2.57, 2.61, 2.61]}, "guest_off_its_site_Å": 0.02, "largest_move_of_a_host_atom_Å": 0.14, "the_cell's_moment_μB": 2, "moment_on_the_guest_μB": 1.38, "highest_filled_orbital": {"eV": 0.46, "percent_on_the_guest": 29}, "lowest_empty_orbital": {"eV": 1.52, "percent_on_the_guest": 36}}, "-2": {"nearest_atoms_Å": {"Sb": [2.6, 2.6, 2.61, 2.61]}, "guest_off_its_site_Å": 0.03, "largest_move_of_a_host_atom_Å": 0.08, "the_cell's_moment_μB": 3, "moment_on_the_guest_μB": 1.97, "highest_filled_orbital": {"eV": 0.88, "percent_on_the_guest": 29}, "lowest_empty_orbital": {"eV": 2.11, "percent_on_the_guest": 15}}}}, "DD-RSH-CAM": {"moments_and_shares": "Hirshfeld's and Voronoi's, in our DFT code", "nearest_atoms_of_the_replaced_atom_Å": {"Sb": [2.67, 2.67, 2.67, 2.67]}, "by_charge": {"+1": {"nearest_atoms_Å": {"Sb": [2.56, 2.57, 2.56, 2.57]}, "guest_off_its_site_Å": 0.1, "largest_move_of_a_host_atom_Å": 0.17, "the_cell's_moment_μB": 0, "highest_filled_orbital": {"eV": -0.3, "percent_on_the_guest": 3}, "lowest_empty_orbital": {"eV": 1.02, "percent_on_the_guest": 37}}, "0": {"nearest_atoms_Å": {"Sb": [2.58, 2.58, 2.59, 2.6]}, "guest_off_its_site_Å": 0.06, "largest_move_of_a_host_atom_Å": 0.15, "the_cell's_moment_μB": 1, "moment_on_the_guest_μB": 1.0, "highest_filled_orbital": {"eV": -0.08, "percent_on_the_guest": 22}, "lowest_empty_orbital": {"eV": 1.19, "percent_on_the_guest": 32}}, "-1": {"nearest_atoms_Å": {"Sb": [2.59, 2.59, 2.63, 2.63]}, "guest_off_its_site_Å": 0.02, "largest_move_of_a_host_atom_Å": 0.13, "the_cell's_moment_μB": 2, "moment_on_the_guest_μB": 1.67, "highest_filled_orbital": {"eV": 0.35, "percent_on_the_guest": 23}, "lowest_empty_orbital": {"eV": 1.47, "percent_on_the_guest": 31}}, "-2": {"nearest_atoms_Å": {"Sb": [2.62, 2.62, 2.63, 2.63]}, "guest_off_its_site_Å": 0.03, "largest_move_of_a_host_atom_Å": 0.06, "the_cell's_moment_μB": 3, "moment_on_the_guest_μB": 2.19, "highest_filled_orbital": {"eV": 0.76, "percent_on_the_guest": 23}, "lowest_empty_orbital": {"eV": 2.17, "percent_on_the_guest": 3}}}}}, "structure": {"host": {"relaxed_in": "r²SCAN+rVV10", "relaxed_by": "our DFT code", "cell": {"a": 6.158}, "sites": [["Al", "4a", 0, 0, 0], ["Sb", "4c", 0.25, 0.25, 0.25]], "starting_structure": "a measured one from the Crystallography Open Database"}, "defect_in_r²SCAN+rVV10": {"supercell_vectors_Å": [[9.237, 0.0, -9.237], [0.0, 9.237, -9.237], [9.237, 9.237, 0.0]], "the_16_nearest_atoms_from_the_guest_by_charge_Å": {"+1": [["Sb", -1.45, 1.56, -1.45], ["Sb", 1.46, 1.55, 1.45], ["Sb", -1.51, -1.43, 1.52], ["Sb", 1.53, -1.43, -1.51], ["Al", -0.02, -3.0, -3.09], ["Al", -3.09, -3.0, -0.02], ["Al", 0.04, -3.0, 3.11], ["Al", 3.11, -3.0, 0.04], ["Al", -3.07, 0.08, -3.07], ["Al", 3.08, 0.08, 3.08], ["Al", -3.09, 0.13, 3.1], ["Al", 3.1, 0.13, -3.09], ["Al", 0.05, 3.16, -3.06], ["Al", -0.03, 3.15, 3.07], ["Al", -3.06, 3.16, 0.05], ["Al", 3.07, 3.15, -0.04]], "0": [["Sb", -1.47, -1.53, 1.46], ["Sb", -1.55, 1.34, -1.56], ["Sb", 1.46, -1.53, -1.47], ["Sb", 1.55, 1.37, 1.56], ["Al", -3.07, 2.97, -0.01], ["Al", -0.01, 2.98, -3.07], ["Al", 3.08, 2.98, 0.02], ["Al", 0.03, 2.98, 3.08], ["Al", -3.07, -0.03, 3.07], ["Al", 3.07, -0.03, -3.07], ["Al", 3.07, -3.11, 0.02], ["Al", 0.01, -3.11, 3.07], ["Al", -3.07, -3.11, -0.02], ["Al", -0.01, -3.11, -3.08], ["Al", 3.12, -0.08, 3.12], ["Al", -3.13, -0.09, -3.13]], "-1": [["Sb", -1.43, -1.56, 1.44], ["Sb", 1.44, -1.56, -1.43], ["Sb", 1.52, 1.46, 1.53], ["Sb", -1.52, 1.46, -1.53], ["Al", -3.01, -0.02, 3.02], ["Al", 3.02, -0.02, -3.02], ["Al", -3.06, 3.02, -0.05], ["Al", 3.07, 3.02, 0.06], ["Al", -0.05, 3.03, -3.07], ["Al", 0.06, 3.03, 3.08], ["Al", -3.06, -3.09, 0.02], ["Al", 0.02, -3.09, -3.06], ["Al", 3.08, -0.02, 3.08], ["Al", -3.08, -0.02, -3.08], ["Al", 3.07, -3.09, -0.01], ["Al", -0.01, -3.1, 3.07]], "-2, not settled": [["Sb", -1.5, -1.47, 1.51], ["Sb", 1.51, -1.47, -1.5], ["Sb", 1.49, 1.51, 1.49], ["Sb", -1.49, 1.51, -1.49], ["Al", -3.06, -3.03, 0.05], ["Al", 0.05, -3.03, -3.06], ["Al", -0.04, -3.03, 3.06], ["Al", 3.06, -3.03, -0.04], ["Al", -3.05, 0.07, -3.05], ["Al", 3.05, 0.07, 3.05], ["Al", -0.04, 3.07, -3.06], ["Al", -3.05, 3.07, -0.03], ["Al", 3.06, 3.07, 0.04], ["Al", 0.04, 3.07, 3.06], ["Al", 3.07, -0.01, -3.06], ["Al", -3.07, -0.01, 3.07]]}}}, "notes": {"on all the methods": ["Charges from +1 to −3 were calculated, in a supercell of 54 atoms whose images lie 13.1 Å apart. There, at one mean-value k-point, away from Γ, VASP relaxed 44 defect structures with PBEsol, and then, with r²SCAN+rVV10, the best at each charge that the defect held. A relaxation stops, often at its first step in the second functional, once it is predicted to gain under 4 meV more in the first or 8 meV in the second (16 after its first step), and that gain is counted. One that runs out of steps may have up to 50 meV left. The size correction (after Kumagai and Oba) uses a static permittivity of 11.5. Of the structures in PBEsol, 24 began from random distortions, at charges of +1, 0, −1 and −2. Where PBEsol left other forms near the best there, the lowest few were relaxed in r²SCAN+rVV10 too. That stage found no clearly lower state that is counted. At the end the best structure was also tried with the net moment that a hybrid had found in a first pass: 2 μB at −1. That one was relaxed in r²SCAN+rVV10 in the first supercell and, if it was sound there, in the larger one, which decides. That lowered r²SCAN+rVV10's own state by 0.15 eV at −1. No such find was supplied at other charges, whose changes in the larger supercell stay as they were.", "Only the nearest neighbours are listed, so longer bonds may be left out.", "Every value leaves out spin–orbit coupling, which in r²SCAN+rVV10 narrows the host's gap by 0.21 eV (14%).", "The host was relaxed with its symmetry kept. On a coarser k-mesh that both codes took, VASP's gap with the supercell's PAW files differs from our DFT code's in HSE06 by +0.052 eV (+3.0%), and in DD-RSH-CAM by +0.204 eV (+11.4%). The conduction-band bottom is set by our DFT code's gap, so depths below it from VASP's cells would change by as much against VASP's own.", "DD-RSH-CAM's share of exact exchange comes from the electronic permittivity in r²SCAN, and wasn't made self-consistent. Fitted to the screening in the random-phase approximation on r²SCAN's bands, its inverse range is 1.14 Å⁻¹.", "The search can still miss a lower structure. In 91 settled defects of a random sample, twelve further random starting structures at each charge that they held lowered the least energy at some Fermi level by over 0.1 eV in 11, in r²SCAN's first supercell. The median of those falls was 0.4 eV (17% of the gap), and the largest 1.9 eV. Counting unstable charges too, 27 of 424 states fell by over 0.1 eV. This record's values include no such further random structures.", "To scale any error here, 0.1 eV is 5.7% of this crystal's gap in HSE06. The tests and other runs of ours that the methods' notes cite mostly used earlier builds of the programs."], "on r²SCAN+rVV10": ["Aligned by the mean electrostatic potential, HSE06's valence-band top lies 0.26 eV below r²SCAN+rVV10's, and its conduction-band bottom 0.07 eV above r²SCAN+rVV10's, whose gap is 1.42 eV with the supercell's settings. Unless it is said below, a deep level stays put while those edges move, so its depth changes by that edge's shift.", "With r²SCAN+rVV10, VASP also relaxed the states that are stable or nearly so in a larger supercell, of 128 atoms whose images lie 17.4 Å apart, and corrected them likewise. That changed their energies by 0.00 eV at +1, +0.20 eV at 0, +0.19 eV at −1 and −0.03 eV at −2. In that cell they and the perfect crystal were last relaxed with four k-points in place of one, which by itself changed their energies by up to 0.21 eV. The results include those changes, while the structures and the relaxation that follows a capture are the first cell's. Any other charge takes the change of the nearest one that was repeated. Counting from the valence-band top, the first cell alone gave (+1/0) at 0.50 eV; (0/−1) at 1.13 eV; (−1/−2) at 1.72 eV. A still larger cell might move (+1/0), (−1/−2) and the formation energy by up to as much again, either way.", "At a charge of −1, with two unpaired electrons and 83% of the atoms' spin on one Ru, it has 4 Sb at 2.56 to 2.61 Å, where Al had 4 Sb at 2.67 Å. At a charge of −2, with three unpaired electrons and 85% of the atoms' spin on one Ru, it has 4 Sb at 2.59 Å, where Al had 4 Sb at 2.67 Å. At a charge of 0, with one unpaired electron and 79% of the atoms' spin on one Ru, it has 4 Sb at 2.58 Å, where Al had 4 Sb at 2.67 Å. At a charge of +1, it has 4 Sb at 2.58 Å, where Al had 4 Sb at 2.67 Å.", "At a charge of +1 the defect can capture an electron from the conduction-band bottom, which frees 1.06 eV. The atoms then move, by 3.3 amu^½ Å in mass-weighted distance, and give 0.18 eV to phonons. By the forces that set off that motion, the phonons' mean energy is 25 meV. Any error in HSE06's gap passes into these energies. This isn't the light of a transition within Ru's own d or f shells, which wasn't calculated. In our tests of an earlier version of this method in GaN, emission peaks were 0.15 to 0.9 eV too low, or 4 to 26% of its gap. In r²SCAN+rVV10 a larger supercell with four k-points makes the relaxation energy 61% lower. If the defect's level is nearly degenerate, those four can hide a real Jahn–Teller distortion, and that cell's value may itself be too low. Neither cell's value is known to be right. This capture's own is the first cell's, so it and the distance, Huang–Rhys factor, barrier and emission that go with it can't be trusted. The zero-phonon line doesn't depend on it.", "Where Ru has a partly filled d or f shell, its levels are less sure, since r²SCAN misplaces such a shell. The spin isn't settled, since in the first supercell, with one unpaired electron the charge of −2 lies only about 0.06 eV higher than with three. That near the conduction-band bottom, and at so high a charge, (−1/−2) may not lie in the gap at all, given the error of the correction for the cell's size.", "The chemical potentials rest on energies at 0 K in r²SCAN+rVV10, by our DFT code, of the elements, the host and any competing phases, each relaxed within its symmetry and searched for lower magnetic states in small cells. Those phases were picked from lists of known and predicted crystals by earlier calculations and learned potentials' estimates, so one may have been missed. Unmeasured cells that seem to be only the host with a little of the guest weren't counted."], "on HSE06": ["Our DFT code then relaxed the perfect cell and seven of the defect's structures in HSE06, on the same lattice but without dispersion forces. The perfect cell's atoms hardly moved. The valence-band top is the perfect cell's highest level, moved by HSE06's step from its k-point to the true top, and the gap of 1.8 eV is HSE06's by our DFT code.", "At each structure's end our DFT code searched for a lower electronic state, with the net spin free. The atoms were held in that search, so it can miss a state that is lower only once they have moved. For the states that count it found none more than 0.03 eV lower.", "With r²SCAN+rVV10, VASP also relaxed the states that are stable or nearly so in a larger supercell, of 128 atoms whose images lie 17.4 Å apart, and corrected them likewise. That changed their energies by 0.00 eV at +1, +0.20 eV at 0, +0.19 eV at −1 and −0.03 eV at −2. In that cell they and the perfect crystal were last relaxed with four k-points in place of one, which by itself changed their energies by up to 0.21 eV. HSE06 wasn't run in that cell, and its energies at those charges are given the same changes. A still larger cell might move a level by up to as much again, either way. Any other charge takes the change of the nearest one that was repeated.", "As the Fermi level rises through the gap, the defect's charge goes from +1 to 0, then −1, then −2. (+1/0) lies 0.51 eV above the valence-band top and 1.24 eV below the conduction-band bottom. (0/−1) lies 0.92 eV above the valence-band top and 0.83 eV below the conduction-band bottom. (−1/−2) lies 1.33 eV above the valence-band top and 0.43 eV below the conduction-band bottom.", "Counting from the valence-band top, the study from r²SCAN+rVV10's energies, in the same gap, has (+1/0) at 0.69 eV; (0/−1) at 1.11 eV; (−1/−2) at 1.50 eV.", "At a charge of −1, with two unpaired electrons and 67% of the atoms' spin on one Ru, it has 4 Sb at 2.57 to 2.61 Å, where Al had 4 Sb at 2.67 Å. At a charge of 0, with one unpaired electron and 68% of the atoms' spin on one Ru, it has 4 Sb at 2.58 Å, where Al had 4 Sb at 2.67 Å. At a charge of −2, with three unpaired electrons and 66% of the atoms' spin on one Ru, it has 4 Sb at 2.60 Å, where Al had 4 Sb at 2.67 Å. At a charge of +1, it has 4 Sb at 2.58 Å, where Al had 4 Sb at 2.67 Å.", "The defect's own relaxation in HSE06 gained 0.00 eV at +1, 0.00 eV at 0, 0.01 eV at −1, 0.01 eV at −2 and 0.01 eV at −3.", "At a charge of −1 the defect can capture a hole from the valence-band top, which frees 0.92 eV. The atoms then move, by 3.5 amu^½ Å in mass-weighted distance, and give 0.18 eV to phonons. By the forces that set off that motion, the phonons' mean energy is 27 meV. Any error in HSE06's gap passes into these energies. This isn't the light of a transition within Ru's own d or f shells, which wasn't calculated. This hybrid's light, as it's calculated here, wasn't checked against measurement. In r²SCAN+rVV10 a larger supercell with four k-points makes the relaxation energy 44% lower. If the defect's level is nearly degenerate, those four can hide a real Jahn–Teller distortion, and that cell's value may itself be too low. Neither cell's value is known to be right. This capture's own is the first cell's, so it and the distance, Huang–Rhys factor, barrier and emission that go with it can't be trusted. The zero-phonon line doesn't depend on it.", "Where Ru has a partly filled d or f shell, its levels are less sure, since its starting structures and spins come from semilocal functionals, and a hybrid too can misplace such a shell."], "on DD-RSH-CAM": ["Our DFT code then relaxed the perfect cell and seven of the defect's structures in DD-RSH-CAM, on the same lattice but without dispersion forces. The perfect cell's atoms hardly moved. The valence-band top is the perfect cell's highest level, moved by DD-RSH-CAM's step from its k-point to the true top, and the gap of 1.8 eV is DD-RSH-CAM's by our DFT code. DD-RSH-CAM's share of exact exchange falls from 100% at short range to 10% at long range, which is the inverse of the crystal's electronic permittivity, and is half way between at 0.4 Å.", "At each structure's end our DFT code searched for a lower electronic state, with the net spin free. The atoms were held in that search, so it can miss a state that is lower only once they have moved. For the states that count it found none more than 0.03 eV lower.", "With r²SCAN+rVV10, VASP also relaxed the states that are stable or nearly so in a larger supercell, of 128 atoms whose images lie 17.4 Å apart, and corrected them likewise. That changed their energies by 0.00 eV at +1, +0.20 eV at 0, +0.19 eV at −1 and −0.03 eV at −2. In that cell they and the perfect crystal were last relaxed with four k-points in place of one, which by itself changed their energies by up to 0.21 eV. DD-RSH-CAM wasn't run in that cell, and its energies at those charges are given the same changes. A still larger cell might move a level by up to as much again, either way. Any other charge takes the change of the nearest one that was repeated.", "As the Fermi level rises through the gap, the defect's charge goes from +1 to 0, then −1, then −2. (+1/0) lies 0.46 eV above the valence-band top and 1.33 eV below the conduction-band bottom. (0/−1) lies 0.83 eV above the valence-band top and 0.96 eV below the conduction-band bottom. (−1/−2) lies 1.24 eV above the valence-band top and 0.55 eV below the conduction-band bottom.", "Counting from the valence-band top, the study from r²SCAN+rVV10's energies, in HSE06's gap of 1.8 eV, has (+1/0) at 0.69 eV; (0/−1) at 1.11 eV; (−1/−2) at 1.50 eV. That puts (+1/0) 1.06 eV, (0/−1) 0.64 eV and (−1/−2) 0.26 eV below HSE06's conduction-band bottom.", "At a charge of −1, with two unpaired electrons and 76% of the atoms' spin on one Ru, it has 4 Sb at 2.59 to 2.63 Å, where Al had 4 Sb at 2.67 Å. At a charge of 0, with one unpaired electron and 76% of the atoms' spin on one Ru, it has 4 Sb at 2.59 Å, where Al had 4 Sb at 2.67 Å. At a charge of −2, with three unpaired electrons and 73% of the atoms' spin on one Ru, it has 4 Sb at 2.62 Å, where Al had 4 Sb at 2.67 Å. At a charge of +1, it has 4 Sb at 2.57 Å, where Al had 4 Sb at 2.67 Å.", "The defect's own relaxation in DD-RSH-CAM gained 0.00 eV at +1, 0.01 eV at 0, 0.02 eV at −1, 0.03 eV at −2 and 0.02 eV at −3.", "At a charge of 0 the defect can capture an electron from the conduction-band bottom, which frees 0.96 eV. The atoms then move, by 3.8 amu^½ Å in mass-weighted distance, and give 0.18 eV to phonons, so the emission peaks at 0.78 eV. By the forces that set off that motion, the phonons' mean energy is 25 meV, and so the Huang–Rhys factor is 7.3. That makes the band 0.16 eV wide at half its height in the cold, and 0.24 eV at 300 K. The two states' parabolas cross 0.82 eV up, which is the classical barrier to capture without light. Any error in DD-RSH-CAM's gap passes into these energies. Stiff modes rule the phonons' mean energy, so the Huang–Rhys factor is a lower bound. This isn't the light of a transition within Ru's own d or f shells, which wasn't calculated. This hybrid's light, as it's calculated here, wasn't checked against measurement.", "Where Ru has a partly filled d or f shell, its levels are less sure, since its starting structures and spins come from semilocal functionals, and a hybrid too can misplace such a shell."]}, "run_times": ["HSE06 single point, with a search for lower states, in our DFT code, 2 runs (54 atoms): 15 to 18 s each on one H200.", "HSE06 relaxation, with a search for lower states, in our DFT code, 8 runs (54 atoms): 9 to 27 s each on one H200.", "HSE06 band edges of the host in our DFT code (2 atoms): 6 s on 16 vCPUs (AMD EPYC).", "DD-RSH-CAM single point, with a search for lower states, in our DFT code (54 atoms): 15 s on one H200.", "DD-RSH-CAM relaxation, with a search for lower states, in our DFT code, 8 runs (54 atoms): 11 to 56 s each on one H200.", "DD-RSH-CAM band edges of the host in our DFT code (2 atoms): 7 s on 16 vCPUs (AMD EPYC).", "HSE06 relaxation, with a search for lower states, in our DFT code (54 atoms): 719 s on 8 vCPUs (AMD EPYC).", "DD-RSH-CAM single point, with a search for lower states, in our DFT code (54 atoms): 1,057 s on 8 vCPUs (Intel Xeon).", "DD-RSH-CAM relaxation, with a search for lower states, in our DFT code (54 atoms): 3,455 s on 8 vCPUs (Intel Xeon).", "HSE06 single point of a reference in our DFT code, 2 runs (1 to 2 atoms): 7 to 35 s each on 8 vCPUs (AMD EPYC).", "r²SCAN+rVV10 single point, with a search for lower states, in our DFT code, 5 runs (54 atoms): 38 to 251 s each on 8 vCPUs (AMD EPYC, Intel Xeon).", "r²SCAN+rVV10 single point of a reference in our DFT code, 2 runs (1 to 2 atoms): 2 to 4 s each on 8 vCPUs (AMD EPYC).", "G₀W₀ of the host in our DFT code (2 atoms): 9 s on 16 vCPUs (AMD EPYC).", "G₀W₀ of a doped supercell in our DFT code (54 atoms): 59 s on 16 vCPUs (AMD EPYC)."]}